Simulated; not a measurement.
{"property": "capture of carriers at a defect's level", "host": "rutile SnO₂", "formula": "SnO2", "space_group": "P4_2/mnm", "defect": "Cd on a site of Sn", "symbol": "Cd_Sn", "level": "(0/-1)", "series": ["Capture at the levels of Cd_Sn in rutile SnO₂", "Capture at the (0/-1) level of Cd_Sn in rutile SnO₂, alone and with a neighbouring defect", "Capture at the (0/-1) level of defects on a site of Sn in rutile SnO₂", "Capture at the (0/-1) level of Cd on a cation's site, in several hosts"], "method": "Every value is calculated by DFT, and not measured, in our plane-wave PAW DFT code. Each is under its method's name: the screened hybrid HSE06; DD-r²SCAN, which is r²SCAN with a share of 1/ε∞ = 0.243 of unscreened exact exchange; the middle-range hybrid HISS; or plain r²SCAN, whose gap is too narrow. The cell has 120 sites, on r²SCAN's lattice, with one mean-value k-point and smooth cutoffs centred on 510 eV (HSE06 and HISS) and 540 eV (DD-r²SCAN and r²SCAN). Each charge's start came from a search of many sites, shapes and spins in r²SCAN and HSE06. HSE06 relaxed those starts. To find two states that a downhill path joins, one charge's structure is then given the other charge and relaxed. Each method relaxed both states at those spins, and followed each along the line through the minima, with closed shells kept unpolarised. Lower electronic states were searched for at both minima's structures, and not at the other points. The points take a looser SCF tolerance than the default, which moved a test's energy by under 0.2 meV. Where the carrier leaves its orbital on the defect, the difference of the two curves is extended as a straight line. Levels have Kumagai and Oba's correction (Phys. Rev. B 89, 195205), and count from that method's own band edges. The ions beyond the cell are added, as a second vibration that a point charge displaces, to the relaxation energies, Huang–Rhys factors, light, barriers and cross-sections. Cross-sections follow Alkauskas, Yan and Van de Walle (Phys. Rev. B 90, 075202), on each method's anharmonic curves. All take HSE06's electron–phonon coupling with the bands within 26 meV of the edge, uncorrected for the cell's charge, and a point charge's Sommerfeld factor at HSE06's harmonic mean mass. That analysis is by our own code. There is no spin–orbit coupling, dispersion term, vibrational entropy or narrowing of the gap by vibrations.", "lab_check": {"result": "This kind missed most of the marks that were set before it was compared with measurements. Only its levels passed. The figures are HSE06's, mostly for Si, Ge and GaN, and no gate oxide or silicon nitride was checked.", "levels": "Passed in HSE06 and DD-r²SCAN, and missed in the other two. 55 of 57 were found, and missed by 0.13 eV on average (10% of the gap), and by up to 0.67. DD-r²SCAN's missed by 0.13, HISS's by 0.18 and r²SCAN's by 0.28. Differences within a host missed by 0.14 eV, which is 90% of their mean size, though those over 0.2 eV had the right sign in 93% of pairs. The only three in oxides (Ga₂O₃ and ZnO) were all about 0.4 eV too shallow (34 to 71% of their depth). HSE06's gaps of GaN and AlN are 8% too narrow, and the other hybrids' 5 to 16% too wide. Oxides' gaps may be further off.", "relaxation_energies": "Missed. 20 were too large by 0.17 eV on average (53% of the measured mean), as an offset and not a factor, and the other hybrids' were larger still. In GaN about 0.07 eV of that comes from how the measured ones are defined. Changes within a host were good to 28%, and those over 0.1 eV had the right sign in 96% of pairs. Ten phonon energies were 37% too low, largely as they leave out the ions beyond the cell.", "light": "Missed. All 16 energies were too low, by 0.45 eV on average (17%; DD-r²SCAN's missed by 12% and HISS's by 11%) and by up to 1.3 in ZnO, though changes over 0.2 eV within a host all had the right sign. Ten widths in GaN were within 11% on average, but their order was unreliable.", "cross_sections": "Missed badly. 30 of 44 got a value. The 16 that release under three times their relaxation energy were off by a median factor of 10, and by up to 10⁵. The other 14 were off by a median factor of about 6,000, and by up to 10¹⁰ or more, nearly all too low, as were all 7 at attractive centres.", "barriers": "Missed. The cross-sections' own had a value for only 11, which missed by 0.02 eV on average, or as much as their size. Of the 16 classical barriers on the curves, 8 were under 0.1 eV, and the rest were 0.12 to 2.3 eV. So a high barrier or a small cross-section here doesn't show that the real capture is slow."}, "known_error": "A random sample, of 69 levels of 25 defects, was repeated in HSE06 in a cell about twice as large, at one k-point. In gaps over 2 eV the levels moved by 0.3% of the gap on average, the relaxation energies by 1.5% of their mean and the barriers by 5% of theirs. In narrower gaps those were 1.3%, 7% and 27%, the last mostly in a few cases. Cross-sections typically moved under twofold, but at worst by over 10⁵ (in Ge). By the later, fuller set of those repeats, about one in nine distances between the minima, and one in seven Huang–Rhys factors, moved by 10% or more. Searching 26 crossings in all coordinates changed their barriers by about 20% of their mean, and lowered 5 by over 0.1 eV. In a small cell, VASP's HSE06 repeated 172 sums of the two relaxation energies to 0.3% of their mean in the wider gaps, and to 0.5% in the narrower. In one more it ended in another electronic state, and was 55% higher. A barrier that rests on an extended curve is rough. Searching 47 defects again, with three times the random moves, found a state that was over 0.1 eV lower at 5 of their 154 stable charges (3%), all in oxides.", "definitions": "Q is the mass-weighted distance along the straight line from the higher charge's minimum (x = 0) to the lower's (x = 1). A charge's relaxation energy is its energy at the other's structure above its own minimum. Its phonon energy is from the cell's curvature along Q about that minimum, and its Huang–Rhys factor counts the phonons in its relaxation. A barrier on the curves is the least classical energy at which the two states meet, with the carrier at its band's edge. Tunnelling or a crossing off the line can make a real activation energy far lower, and a repulsive centre's field adds to it. Marcus's is (released − λ)²/4λ, for the mean relaxation energy λ, where the two are within twofold. A capture is inverted if it releases more than the final charge's relaxation energy. Light's energies are vertical ones, between the level and that band's edge. They're given where they lie in the gap and both charges keep the carrier on the defect, and don't show that it glows. A width is at half height, for a Gaussian. It takes one vibration along the line for all those in the cell, and so is narrower than they would give wherever soft and stiff ones both take part. A cross-section is for direct capture by many phonons alone, into one final structure, and is the coefficient over √(3kT/m), with the density-of-states mass. It leaves out capture through excited or hydrogen-like states, other vibrations, Auger capture and light, so a real one can be far larger. The carrier is taken to be in its band, though many oxides trap holes by themselves. A host's atom between the sites, with an empty site beside it, has sometimes just swung aside by about 1 Å, with its bonds whole. A small v is a vacancy.", "notes_with_values_in_HSE06_unless_they_name_another_method": ["Some of these results are doubtful; see the notes after them."], "band_gap_eV": {"HSE06": 2.86, "DD-r²SCAN": 3.99, "HISS": 4.05, "r²SCAN": 1.78}, "level_above_valence_band_eV": {"HSE06": 0.92, "DD-r²SCAN": 1.38, "HISS": 1.61, "r²SCAN": 0.39}, "distance_between_the_minima_u½Å": {"HSE06": 1.31, "DD-r²SCAN": 1.33, "HISS": 6.64, "r²SCAN": 1.18}, "longest_move_of_an_atom_Å": {"HSE06": 0.07, "DD-r²SCAN": 0.08, "HISS": 0.42, "r²SCAN": 0.06}, "part_of_each_relaxation_energy_from_ions_beyond_the_cell_eV": 0.28, "states": [{"charge": 0, "net_spin_μB": 2, "structure_in_HSE06": "One Cd lies on a 6-fold site of Sn, with 6 O at 2.12 to 2.15 Å.", "relaxation_energy_eV": {"HSE06": 0.58, "DD-r²SCAN": 0.61, "HISS": 1.09, "r²SCAN": 0.48}, "phonon_energy_meV": {"HSE06": 38, "DD-r²SCAN": 39, "r²SCAN": 36}, "Huang_Rhys_factor": {"HSE06": 11.0, "DD-r²SCAN": 12.0, "r²SCAN": 9.1}}, {"charge": -1, "net_spin_μB": 1, "structure_in_HSE06": "One Cd lies on a 6-fold site of Sn, with 6 O at 2.15 to 2.22 Å.", "relaxation_energy_eV": {"HSE06": 0.61, "DD-r²SCAN": 0.64, "HISS": 1.42, "r²SCAN": 0.51}, "phonon_energy_meV": {"HSE06": 41, "DD-r²SCAN": 42, "r²SCAN": 40}, "Huang_Rhys_factor": {"HSE06": 11.0, "DD-r²SCAN": 12.0, "r²SCAN": 9.3}}], "electron_capture": {"reaction": "Cd_Sn(0) + e⁻ → Cd_Sn(-1)", "centre": "neutral", "energy_released_eV": {"HSE06": 1.94, "DD-r²SCAN": 2.61, "HISS": 2.44, "r²SCAN": 1.39}, "barrier_rests_on_an_extended_curve_in": "HSE06, DD-r²SCAN and r²SCAN", "Marcus's_barrier_eV": {"HSE06": 0.77, "DD-r²SCAN": 1.57, "HISS": 0.28, "r²SCAN": 0.41}, "emitted_light_eV": {"HSE06": 1.34, "DD-r²SCAN": 1.97, "HISS": 1.03, "r²SCAN": 0.88}, "its_width_at_0_K_eV": {"DD-r²SCAN": 0.43}, "absorbed_light_that_frees_the_carrier_eV": {"HSE06": 2.52, "DD-r²SCAN": 3.22, "HISS": 3.53}, "doubts_on_the_cross_section": "In HSE06 the capture releases over three times its relaxation energy, where one vibration gives far too little, and other routes usually take over.", "direct_multiphonon_cross_section_at_300_K_cm²": {"HSE06": 1.1e-21, "DD-r²SCAN": "under 1e-24", "r²SCAN": 3e-19}, "in_HSE06": {"coupling_eV_per_u½Å": 0.014, "coupling_taken_at": "Cd_Sn(-1)", "Sommerfeld_factor_at_300_K": 1.0, "coefficient_at_300_K_cm³_per_s": 2.6e-14, "cross_section_cm²": {"150 K": 3e-22, "450 K": 5.7e-21}, "its_activation_energy_near_300_K_eV": 0.09}}, "hole_capture": {"reaction": "Cd_Sn(-1) + h⁺ → Cd_Sn(0)", "centre": "attractive", "energy_released_eV": {"HSE06": 0.92, "DD-r²SCAN": 1.38, "HISS": 1.61, "r²SCAN": 0.39}, "barrier_on_the_curves_eV": {"HSE06": 0.05, "r²SCAN": 0.01}, "Marcus's_barrier_eV": {"HSE06": 0.04, "DD-r²SCAN": 0.23, "HISS": 0.03, "r²SCAN": 0.01}, "emitted_light_eV": {"HSE06": 0.34, "DD-r²SCAN": 0.77, "HISS": 0.52}, "its_width_at_0_K_eV": {"DD-r²SCAN": 0.44}, "absorbed_light_that_frees_the_carrier_eV": {"HSE06": 1.52, "DD-r²SCAN": 2.02, "HISS": 3.02, "r²SCAN": 0.89}, "doubts_on_the_cross_section": "The coupling along the line is very weak, as it is where symmetry forbids it, so other vibrations, or a band just past the edge, may carry the capture. With the coupling at Cd_Sn(0) instead, HSE06 gives 4.1e-17 cm², though that coupling may be another orbital's. An attractive centre often captures much faster through its hydrogen-like states.", "direct_multiphonon_cross_section_at_300_K_cm²": {"HSE06": 7.5e-19, "DD-r²SCAN": 2.6e-20}, "its_range_among_the_hybrids_in_decades": 1.5, "in_HSE06": {"coupling_eV_per_u½Å": 0.0007, "coupling_taken_at": "Cd_Sn(-1)", "Sommerfeld_factor_at_300_K": 17.0, "coefficient_at_300_K_cm³_per_s": 7.5e-12, "cross_section_cm²": {"150 K": 1e-18, "450 K": 7.1e-19}, "its_activation_energy_near_300_K_eV": -0.01}}, "agreement_between_methods": {"the_level_lies": {"in the gap's lower half": "HSE06, DD-r²SCAN, HISS and r²SCAN"}, "the_lower_barrier_on_the_curves_is": {"the hole's": "HSE06, DD-r²SCAN and r²SCAN"}, "the_electron's_capture_is": {"inverted": "HSE06, DD-r²SCAN, HISS and r²SCAN"}, "the_hole's_capture_is": {"inverted": "HSE06, DD-r²SCAN and HISS", "not inverted": "r²SCAN"}, "range_of_λ_among_the_hybrids_as_percent_of_its_mean": 5}, "atoms_in_HSE06": {"orbital_that_takes_the_carrier": "By Löwdin's projections at x = 0.5 and one k-point, which can make like atoms differ, it has 21% on O6 (mostly p), 21% on O3 (mostly p), 13% on O2 (mostly p), 13% on O1 (mostly p) and 11% on Cd1 (mostly d), and 4% on the half of the atoms that is furthest from the defect.", "bonds_and_near_distances_that_change_most_Å_from_0_to_-1": ["O3–Cd1 2.151 → 2.225", "O6–Cd1 2.151 → 2.224", "Sn4–O6 2.048 → 1.982", "Sn3–O3 2.048 → 1.982", "O6–Sn2 2.038 → 1.986", "O3–Sn1 2.038 → 1.986"], "columns": "atom | place at x = 0, in Å from the defect's middle | move to x = 1, in Å | moments at x = 0 and 1, in μB | Bader charges likewise", "nearest_atoms": ["Cd1 | 0.00 0.00 0.00 | 0.00 0.00 0.00 | 0.26 0.15 | 1.54 1.49", "O1 | 1.50 1.50 0.00 | 0.03 0.02 0.00 | 0.22 0.09 | -1.16 -1.24", "O2 | -1.50 -1.50 0.00 | -0.03 -0.02 0.00 | 0.22 0.09 | -1.16 -1.24", "O3 | 0.95 -0.94 1.69 | 0.03 -0.03 0.06 | 0.25 0.02 | -1.15 -1.30", "O4 | -0.95 0.94 1.69 | 0.01 0.00 0.01 | 0.25 0.24 | -1.15 -1.16", "O5 | 0.95 -0.94 -1.69 | -0.01 0.00 -0.01 | 0.25 0.24 | -1.15 -1.16", "O6 | -0.95 0.94 -1.69 | -0.03 0.03 -0.06 | 0.25 0.02 | -1.15 -1.30", "Sn1 | 0.00 0.00 3.22 | 0.03 -0.03 -0.01 | 0.01 0.00 | 2.64 2.64", "Sn2 | 0.00 0.00 -3.22 | -0.03 0.03 0.01 | 0.01 0.00 | 2.64 2.63", "Sn3 | 2.39 -2.39 1.60 | -0.02 0.01 0.02 | 0.01 0.00 | 2.63 2.63", "Sn4 | -2.39 2.39 -1.60 | 0.02 -0.02 -0.02 | 0.01 0.00 | 2.63 2.63", "O7 | -3.31 1.47 -3.20 | -0.04 0.03 -0.03 | 0.01 0.00 | -1.31 -1.32"]}, "curves_in_HSE06": {"columns": "x | Q in u½Å | the cell's energy in eV above its own minimum, of Cd_Sn(0) | of Cd_Sn(-1). Brackets mark a point that the curve leaves out, as one charge's electrons are changing their state there or before it, and a dash one that wasn't obtained.", "points": ["-2.95 | -3.85 | 2.605 | –", "-2.17 | -2.83 | 1.402 | –", "-1.42 | -1.85 | 0.600 | –", "-0.69 | -0.89 | 0.140 | (0.697)", "0.00 | 0.00 | 0.000 | (0.326)", "0.25 | 0.33 | 0.019 | 0.189", "0.50 | 0.65 | 0.075 | 0.085", "0.75 | 0.98 | 0.168 | 0.021", "1.00 | 1.31 | 0.298 | 0.000", "1.64 | 2.14 | 0.798 | 0.143", "2.31 | 3.01 | (1.361) | 0.606", "2.97 | 3.88 | – | 1.408", "3.66 | 4.78 | – | 2.609"]}, "host_crystal": {"primitive_cell_Å": ["0.0000 0.0000 3.2007", "4.7596 0.0000 0.0000", "0.0000 4.7596 0.0000"], "supercell_matrix": [[-2, 2, -1], [2, -1, -2], [-2, -2, 1]], "nearest_image_Å": 12.4, "means_over_directions_in_r²SCAN": {"optical_permittivity": 4.12, "static_permittivity": 11.2, "mean_longitudinal_optical_phonon_meV": 79}, "masses_of_one_band_and_valley_in_HSE06": {"electron": {"density_of_states": 0.23, "harmonic_mean": 0.23}, "hole": {"density_of_states": 1.4, "harmonic_mean": 1.4}}}, "notes_on_the_results": {"notes_with_values_in_HSE06_unless_they_name_another_method": ["In HSE06 and r²SCAN the carrier changes its orbital on the defect between the minima. The curves keep to one orbital, so barriers beyond that change are less sure.", "In HISS an atom ended over 0.25 Å from its start, so the values are for another structure than HSE06's.", "In HISS the two states didn't keep one localised orbital and their own minima along the line, so there are no curves."]}, "run_times": ["HSE06 relaxation and search for lower electronic states in our DFT code, 3 runs (120 atoms): 20 to 38 s each on one H100.", "HSE06 in our DFT code: both charges' relaxations, the points of both curves, and the searches for lower electronic states (120 atoms): 146 s on one H100.", "HSE06 relaxation of the perfect supercell, and band edges in the primitive cell, in our DFT code (120 atoms): 16 s on one H200.", "HSE06 electron–phonon couplings with the band edges in our DFT code (120 atoms): 132 s on one H100.", "DD-r²SCAN in our DFT code: both charges' relaxations, the points of both curves, and the searches for lower electronic states (120 atoms): 212 s on one H100.", "DD-r²SCAN relaxation of the perfect supercell, and band edges in the primitive cell, in our DFT code (120 atoms): 12 s on one H200.", "HISS in our DFT code: both charges' relaxations, the points of both curves, and the searches for lower electronic states (120 atoms): 429 s on one H100.", "HISS relaxation of the perfect supercell, and band edges in the primitive cell, in our DFT code (120 atoms): 22 s on one H200.", "r²SCAN in our DFT code: both charges' relaxations, the points of both curves, and the searches for lower electronic states (120 atoms): 566 s on 32 vCPUs (Intel Xeon 6975P-C).", "r²SCAN relaxation of the perfect supercell, and band edges in the primitive cell, in our DFT code (120 atoms): 14 s on 32 vCPUs (Intel Xeon)."]}